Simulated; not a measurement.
{"formula": "ZnO", "space_group": "P6_3mc", "property": "point defect", "of": {"defect": "Si on Zn's site"}, "method": {"name": "HSE06 supercell at one k-point, with the atoms relaxed from where r²SCAN left them after a search in PBEsol, and corrected for its size, with r²SCAN's changes of energy in a larger supercell of 140 atoms", "program": "VASP 6.6.1, with our DFT code for the band gap and the permittivities, and pydefect 0.10.1 for the correction", "known_error": "This sort of defect wasn't checked systematically, but donors' levels deeper than 0.1 eV were 0.3 eV from measured ones on average, and anion vacancies' 0.5 eV; those tests had no larger supercell and no relaxation in the hybrid. This method failed a later check on impurities of many sorts, though it would have passed without the cases in Ge. It missed 11 of 52 measured levels, and we allowed at most a fifth. With each missed one put at a band edge, it was off by 17% of the gap on average, and a guess of mid-gap by 24%. That leaves out 54 more, which it hadn't settled or hadn't been run for. Of the 33 in hosts other than Ge it missed 2, and was off by 9%, against that guess's 24%."}, "notes": ["Charges from +2 to 0 were calculated, in a supercell of 72 atoms whose images lie 9.7 Å apart. There, at one mean-value k-point, away from Γ, VASP relaxed eight defect structures with PBEsol, and then, with r²SCAN, the best at each charge that the defect held. A relaxation stops, often at its first step in the second functional, once it is predicted to gain under 4 meV more in the first or 8 meV in the second, and that gain is counted. One that runs out of steps may have up to 50 meV left. The size correction (after Kumagai and Oba) uses a static permittivity of 8.8 to 9.7 by axis.", "Only the nearest neighbours are listed, so longer bonds may be left out.", "The remaining notes are on the crystal's structure and ground state.", "The gap of an oxide of Zn, Cd, In or tetravalent Sn in r²SCAN is often half the real one."], "caution": "Some of these results are doubtful; see the notes after them.", "values": {"host_band_gap_eV": 2.53, "stable_charges": [2, 1, 0], "further_charges_may_be_stable": true, "transition_levels": [{"charges": "+2/+1", "above_valence_band_eV": 2.4, "below_conduction_band_eV": 0.13, "kind": "shallow donor"}, {"charges": "+1/0", "above_valence_band_eV": 2.49, "below_conduction_band_eV": 0.03, "kind": "shallow donor"}]}, "structure": {"cell": {"a": 3.235, "c": 5.212}, "sites": [["Zn", "2b", "1/3", "2/3", 0], ["O", "2b", "1/3", "2/3", 0.3795]], "relaxed_in": "r²SCAN", "starting_structure": "a measured one from the Crystallography Open Database"}, "ground_state": {"method": "r²SCAN", "program": "our DFT code", "energy_above_hull_meV_per_atom": 0, "magnetic_order": "none"}, "notes_on_the_results": {"notes": ["VASP then relaxed the perfect cell and two of the defect's structures in HSE06, on the same lattice. The perfect cell's atoms hardly moved. The valence-band top is the perfect cell's highest level, moved by r²SCAN's step from its k-point to the true top, and the gap of 2.5 eV is HSE06's by our DFT code.", "With r²SCAN, VASP also relaxed the states that are stable or nearly so in a larger supercell, of 140 atoms whose images lie 12.4 Å apart, and corrected them likewise. That changed their energies by −0.10 eV at +2. HSE06 wasn't run in that cell, and its energies at those charges are given the same changes.", "As the Fermi level rises through the gap, the defect's charge goes from +2 to +1, then 0. (+2/+1) is shallow: no deeper state of its electron was found, and a hydrogen-like model with a calculated band mass of 0.2 free-electron masses binds it by roughly 0.13 eV. (+1/0) is shallow: no deeper state of its electron was found, and a hydrogen-like model with a calculated band mass of 0.2 free-electron masses binds it by roughly 0.034 eV. No negative state was found to be stable in the gap.", "Counting from the valence-band top, the study from r²SCAN's energies, in the same gap, has (+2/+1) shallow, about 0.13 eV from the conduction-band bottom by a hydrogen-like model; (+1/0) shallow, about 0.034 eV from the conduction-band bottom by a hydrogen-like model.", "At a charge of +2, it has 4 O at 1.66 Å, where Zn had 4 O at 1.97 Å.", "In HSE06 some of the charge is in a band at a charge of +1, so that state is left out.", "The defect's own relaxation in HSE06 gained 0.01 eV at +2.", "No run was made at a negative charge, since the search stops where PBEsol shows no level of the defect's own for more electrons, so such a state isn't ruled out.", "These further numbers aren't settled. A state at a charge of +1 isn't counted, since some of the charge is in a band. If it is counted, then by HSE06's own states, at +2 and +1, (+2/+1) lies 0.13 eV inside the conduction band. The energy of so spread an electron depends on the cell. At its one k-point, the perfect crystal's lowest empty level lies 0.88 eV above the conduction-band bottom, and the electron gains up to 0.15 eV by exchange with itself.", "A shallow level's depth isn't the hybrid's own, since the model takes its mass and permittivity from the study in r²SCAN. HSE06 often makes so wide a gap too narrow, by a few tenths of an eV or, in the widest, by over 2 eV, so levels may lie further from one edge or both than is given, and one just inside the true gap may be missed."]}, "run_times": {"this_property": ["Our DFT code, r²SCAN single point (4 atoms, 245 k-points): 4 s on 4 vCPUs (Intel Xeon Platinum 8488C).", "Our DFT code, HSE06 single point with band energies (4 atoms, 405 k-points, bands at 1 k-point): 16 s on 16 vCPUs (AMD EPYC).", "Our DFT code, r²SCAN single point with band energies (4 atoms, 486 k-points, bands at 4 k-points): 6 s on 4 vCPUs (Intel Xeon Platinum 8488C).", "Our DFT code, r²SCAN DFPT Γ-point phonons, permittivity and Born charges with their ground state (4 atoms, 600 k-points, 600-point k-mesh for the density and further k-points of its own for the field's response): 44 s on 4 vCPUs (Intel Xeon).", "pydefect, finite-size charge corrections, 7 runs: 2 to 3 s each on 4 vCPUs, summing to 15 s.", "Its runs, timed or not, include those on the perfect crystal, and the semilocal search for the defect's structures."]}}